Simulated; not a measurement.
{"series": "Ions by the loss of L from WOF4L (L neutral), in the gas", "what_changes": "the ligand L", "about": "These values are gathered from the members' own records, and the series may have further members that aren't given here. A pair of members is compared in the methods that have both. The methods disagree on it if two put it in opposite orders, each by more than any stated margin, and it's otherwise too close to tell if one is within that margin. Signs are counted likewise. A percentage is null where the mean size is within the margin. Agreement between methods doesn't show that they're right.", "quantities": [{"quantity": "the threshold at 0 K of dissociative ionisation, in eV", "methods_and_checks": ["A threshold is the least energy that an electron has to bring for the parts at rest, with no barrier or resonance calculated, and a negative one means that the step gives out energy. Single points in PySCF, in a triple-zeta basis with diffuse functions (quadruple zeta for CCSD(T)), on ωB97X-D3(BJ) structures, with a shared spin–orbit shift and, unless the value is vertical, zero-point energy. A member may never have been made. Each ion has the lowest form that any start reached. Other isomers weren't searched for, and may lie lower. The check that follows covers only the members that are marked as within it. On 16 measured thresholds of dissociative ionisation (of halomethanes, three hydrides and three carbonyls), ωB97M-V is off by a mean of 0.25 eV (2.1%), which passes the limit of 3% that was set beforehand, as do its trends."], "members": [{"member": "e⁻ + WOF4(AsH3) → WOF4⁺ + AsH3 + 2 e⁻ (L = AsH3, arsine)", "ωB97M-V": 13.19, "PBE0-D3(BJ)": 13.05, "r²SCAN-D4": 12.87, "B2GP-PLYP-D3(BJ)": 13.58, "CCSD(T)": 13.45}, {"member": "e⁻ + WOF4(NHMe2) → WOF4⁺ + HNMe2 + 2 e⁻ (L = NHMe2, dimethylamine)", "ωB97M-V": 14.08, "PBE0-D3(BJ)": 13.85, "r²SCAN-D4": 13.74, "B2GP-PLYP-D3(BJ)": 14.4}, {"member": "e⁻ + WOF4(OMe2) → WOF4⁺ + Me2O + 2 e⁻ (L = OMe2, dimethyl ether)", "ωB97M-V": 13.77, "PBE0-D3(BJ)": 13.5, "r²SCAN-D4": 13.42, "B2GP-PLYP-D3(BJ)": 14.07}], "agreement": {"margin": 0.05, "all methods": {"on_each_member's_sign": {"agree": 3, "disagree": 0}, "on_each_pair's_order": {"agree": 3, "disagree": 0}}, "PBE0-D3(BJ) against ωB97M-V": {"on_each_member's_sign": {"agree": 3, "disagree": 0}, "on_each_pair's_order": {"agree": 3, "disagree": 0}, "mean_difference": -0.213, "mean_absolute_difference_as_percent_of_the_mean_size": 1.6, "mean_absolute_difference_in_changes_between_members_as_percent_of_their_mean_size": 14.6}, "r²SCAN-D4 against ωB97M-V": {"on_each_member's_sign": {"agree": 3, "disagree": 0}, "on_each_pair's_order": {"agree": 3, "disagree": 0}, "mean_difference": -0.337, "mean_absolute_difference_as_percent_of_the_mean_size": 2.5, "mean_absolute_difference_in_changes_between_members_as_percent_of_their_mean_size": 3.4}, "B2GP-PLYP-D3(BJ) against ωB97M-V": {"on_each_member's_sign": {"agree": 3, "disagree": 0}, "on_each_pair's_order": {"agree": 3, "disagree": 0}, "mean_difference": 0.337, "mean_absolute_difference_as_percent_of_the_mean_size": 2.5, "mean_absolute_difference_in_changes_between_members_as_percent_of_their_mean_size": 10.1}}}, {"quantity": "the threshold at 0 K of dissociative attachment, with the electron on what remains, in eV", "methods_and_checks": ["A threshold is the least energy that an electron has to bring for the parts at rest, with no barrier or resonance calculated, and a negative one means that the step gives out energy. Single points in PySCF, in a triple-zeta basis with diffuse functions (quadruple zeta for CCSD(T)), on ωB97X-D3(BJ) structures, with a shared spin–orbit shift and, unless the value is vertical, zero-point energy. A member may never have been made. Each ion has the lowest form that any start reached. Other isomers weren't searched for, and may lie lower. Thresholds of attachment aren't checked against measurements."], "members": [{"member": "e⁻ + WOF4(AsH3) → WOF4⁻ + AsH3 (L = AsH3, arsine)", "ωB97M-V": -2.14, "PBE0-D3(BJ)": -1.94, "r²SCAN-D4": -1.71, "B2GP-PLYP-D3(BJ)": -1.8, "CCSD(T)": -2.06}, {"member": "e⁻ + WOF4(NHMe2) → WOF4⁻ + HNMe2 (L = NHMe2, dimethylamine)", "ωB97M-V": -1.25, "PBE0-D3(BJ)": -1.13, "r²SCAN-D4": -0.85, "B2GP-PLYP-D3(BJ)": -0.97}, {"member": "e⁻ + WOF4(OMe2) → WOF4⁻ + Me2O (L = OMe2, dimethyl ether)", "ωB97M-V": -1.56, "PBE0-D3(BJ)": -1.48, "r²SCAN-D4": -1.17, "B2GP-PLYP-D3(BJ)": -1.31}], "agreement": {"margin": 0.05, "all methods": {"on_each_member's_sign": {"agree": 3, "disagree": 0}, "on_each_pair's_order": {"agree": 3, "disagree": 0}}, "PBE0-D3(BJ) against ωB97M-V": {"on_each_member's_sign": {"agree": 3, "disagree": 0}, "on_each_pair's_order": {"agree": 3, "disagree": 0}, "mean_difference": 0.133, "mean_absolute_difference_as_percent_of_the_mean_size": 8.1, "mean_absolute_difference_in_changes_between_members_as_percent_of_their_mean_size": 13.5}, "r²SCAN-D4 against ωB97M-V": {"on_each_member's_sign": {"agree": 3, "disagree": 0}, "on_each_pair's_order": {"agree": 3, "disagree": 0}, "mean_difference": 0.407, "mean_absolute_difference_as_percent_of_the_mean_size": 24.6, "mean_absolute_difference_in_changes_between_members_as_percent_of_their_mean_size": 4.5}, "B2GP-PLYP-D3(BJ) against ωB97M-V": {"on_each_member's_sign": {"agree": 3, "disagree": 0}, "on_each_pair's_order": {"agree": 3, "disagree": 0}, "mean_difference": 0.29, "mean_absolute_difference_as_percent_of_the_mean_size": 17.6, "mean_absolute_difference_in_changes_between_members_as_percent_of_their_mean_size": 10.1}}}]}